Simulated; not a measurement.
{"material": "amorphous SiO₂/largely crystalline HfO₂ with an oxide layer of 75% Sr and 25% Sn", "family": "dipole layers between amorphous silica and largely crystalline hafnia", "design": {"dopant": "Sr", "codopant": "Sn", "share": 25}, "added_cations_1e14_per_cm2": {"Sn": 1.81, "Sr": 5.44}, "method": "Learned potentials made this structure. NEP89 quenched the two films, and PET-MAD relaxed them, and then, with every mass set to 25 u, melted the middle of the stack at 5000 K, held it at 3200 K for 4.5 ps, cooled it to 1400 K in 9 ps and then to 100 K, and relaxed it. r²SCAN at 500 eV (PAW, Γ point, dipole correction) then relaxed it for up to 12 steps, towards 0.12 eV/Å. Atoms tagged 0 stayed where the potentials put them, and those tagged 2 moved as one body. The undoped stacks' and crystalline oxides' values were calculated beforehand in the DFT code, with the same PAW files. A threshold shift is the vacuum step of a blank, which is the same stack with a layer of HfO₂, less this stack's.", "check_against_measurements": "This method missed its check: for six elements, differences between mean shifts were 0.32 V off, where 0.25 was allowed and predicting no change gives 0.44. That supports a large change's direction, and not its size. The other quantities are unchecked. No measured shift was compared for Sn. Measured with Sr alone, in other stacks: the most negative of five caps of unknown dose (Kirsch et al., Applied Physics Letters, 2008), whose shifts were 0.25 to 0.6 V in size (Sivasubramani et al., VLSI Symposium 2007).", "limits": "There is no silicon channel, gate metal or fixed charge, and the layer was put at the interface by hand. The potentials have no explicit long-range electrostatics. PET-MAD's energies favour large dipoles more than r²SCAN's do, so it probably exaggerates differences between layers. The slab's free faces can set its gap. The melt's height is fixed by an assumed volume for each oxide, which the added thickness mostly repeats.", "note": "This is one small glass. Its step scatters from glass to glass by 0.6 to 1.2 V, depending on the layer, so only the mean of many is a prediction. A state's shares are as the DFT code divides it among the atoms, and another division would give other shares.", "zero_of_the_shifts": "The blank only adds HfO₂ to HfO₂, which should shift nothing, yet its vacuum step lies 0.26 ± 0.05 V from that of the stack with no layer, for an unknown cause. So the zero of these shifts is unsure by about that much, and those from the blank were mostly more negative than the measured ones.", "threshold_shift_of_all_cells_V": {"mean": -0.89, "standard_error": 0.088, "cells": 121, "mean_from_the_stack_with_no_layer": -0.623}, "r2SCAN": {"vacuum_step_hafnia_less_silica_eV": -0.2, "slab_gap_eV": 3.77, "highest_filled_state_shares": {"Si": 0.0, "O": 0.95, "Hf": 0.05, "Sr": 0.0, "Sn": 0.0}, "lowest_empty_state_shares": {"Si": 0.07, "O": 0.62, "Hf": 0.03, "Sr": 0.1, "Sn": 0.18}, "threshold_shift_V": -1.883, "largest_force_left_eV_per_angstrom": 1.405, "dopants": {"Sn": {"effective_coordination_number": 5.23, "oxygen_bond_angstrom": 2.072, "share_of_its_oxygens_on_Si": 0.22, "share_of_its_oxygens_on_Hf": 0.56}, "Sr": {"effective_coordination_number": 4.07, "oxygen_bond_angstrom": 2.472, "share_of_its_oxygens_on_Si": 0.47, "share_of_its_oxygens_on_Hf": 0.53}}, "Si_O_Si_bridges": 43, "oxygens_on_one_Si": 10, "O_O_bonds": 0}, "structure_from_the_learned_potentials": {"cell_angstrom": [10.5, 10.5, 29.0], "elements": "Si Si Si O O Si O Si O O O O O Si O Si O Si O O O Si O O Si O O O O O Si Si Si O Si Si O Si O O O O Si O Si O O O O O Si Si O O O Si Si O O O Si O O Si O O O O O O O O Hf O O O Hf O O O O O O O O O O O Hf Hf O O O O Hf O Hf Hf Hf Hf Hf O O O O Hf O Hf O Hf Hf O O O O Hf O O Hf O Hf Hf Hf O O Hf Hf O Hf Hf O O O O Hf O O O O O O O O O O Sr O O Sn O Sr O Sr Sr O O Sr Sr O O O Sn", "tags": "100000100111101010100010000011111100110000011010001111111110111101101000122212212212222111111221112121211212122211211122211221112212212111221221111111111111111111", "positions_angstrom": [[4.189, 6.244, 11.78], [4.351, 6.326, 8.743], [2.448, 8.462, 7.895], [2.838, 4.144, 6.054], [7.627, 9.33, 5.197], [5.653, 1.527, 7.644], [5.17, 0.778, 9.003], [7.677, 0.293, 5.891], [6.146, 0.677, 6.324], [3.366, 4.953, 12.361], [8.288, 7.338, 12.416], [3.83, 6.316, 10.226], [3.445, 7.602, 12.327], [7.079, 5.138, 5.997], [8.346, 9.935, 11.723], [1.261, 4.443, 6.304], [2.154, 4.104, 10.221], [0.442, 7.311, 6.245], [4.431, 9.656, 10.884], [1.574, 8.473, 6.511], [0.241, 3.421, 5.503], [9.214, 2.897, 5.82], [7.898, 4.776, 11.649], [8.537, 1.519, 5.16], [8.112, 7.9, 5.827], [5.745, 7.101, 8.585], [7.882, 7.853, 7.448], [10.353, 6.924, 7.696], [10.03, 3.818, 10.308], [10.278, 4.746, 12.897], [0.116, 7.57, 9.186], [9.438, 10.232, 10.561], [7.424, 6.305, 11.499], [0.421, 6.2, 10.039], [7.291, 6.694, 8.437], [4.309, 4.074, 6.733], [8.768, 2.55, 12.399], [8.384, 8.908, 13.056], [3.362, 9.729, 8.242], [4.557, 2.524, 7.045], [8.149, 4.062, 5.435], [8.451, 0.153, 7.309], [8.473, 1.536, 8.177], [9.669, 8.748, 9.844], [3.872, 10.493, 9.57], [7.405, 5.312, 7.589], [1.5, 8.398, 9.193], [3.285, 7.091, 7.809], [7.002, 2.208, 8.247], [9.685, 7.836, 5.392], [3.683, 9.24, 12.302], [9.363, 3.94, 11.866], [7.833, 6.667, 9.942], [4.533, 2.945, 11.144], [4.226, 4.312, 16.379], [5.294, 3.068, 16.418], [1.784, 0.866, 11.425], [8.755, 0.942, 9.662], [0.259, 0.482, 11.087], [4.376, 4.826, 8.167], [3.096, 3.524, 11.446], [5.823, 6.352, 11.91], [2.1, 2.318, 12.107], [0.764, 4.592, 9.566], [0.984, 4.418, 7.924], [2.632, 0.899, 10.03], [2.254, 10.019, 12.231], [9.368, 2.627, 7.417], [7.233, 9.203, 14.064], [7.318, 6.586, 5.262], [1.026, 5.926, 5.667], [5.529, 4.662, 5.807], [1.444, 9.837, 19.657], [3.892, 6.379, 22.017], [6.379, 1.133, 23.776], [3.892, 9.879, 22.019], [6.807, 2.868, 19.713], [6.421, 6.38, 21.819], [1.174, 6.375, 21.84], [7.855, 4.589, 19.913], [6.378, 4.631, 23.774], [3.579, 1.125, 23.837], [6.58, 3.381, 15.503], [8.818, 8.127, 23.84], [1.133, 4.626, 23.797], [6.379, 8.136, 23.769], [9.148, 2.872, 22.025], [7.854, 1.103, 19.931], [6.769, 9.852, 19.737], [4.108, 8.11, 18.433], [2.909, 9.858, 18.108], [0.062, 4.599, 20.166], [5.414, 9.874, 18.271], [6.42, 9.886, 21.815], [2.43, 6.376, 23.42], [8.099, 9.851, 18.144], [1.473, 6.377, 19.742], [9.358, 4.537, 18.375], [10.266, 1.124, 22.32], [9.322, 1.086, 18.392], [7.671, 9.877, 23.404], [2.59, 8.114, 19.889], [1.175, 9.877, 21.839], [4.766, 1.51, 16.453], [5.299, 4.642, 20.175], [2.43, 2.875, 23.42], [9.411, 4.726, 16.347], [10.263, 4.624, 22.322], [2.874, 6.367, 18.058], [7.671, 6.377, 23.407], [2.43, 9.876, 23.42], [9.148, 9.875, 22.023], [0.047, 8.142, 20.151], [2.542, 1.054, 19.949], [6.423, 2.875, 21.817], [1.498, 2.864, 19.715], [4.484, 8.304, 16.347], [5.284, 1.227, 20.088], [7.671, 2.874, 23.406], [3.578, 8.126, 23.836], [5.01, 4.629, 22.3], [4.07, 4.692, 18.491], [6.733, 6.342, 19.73], [1.176, 2.871, 21.838], [3.894, 2.878, 22.021], [9.293, 8.057, 18.439], [4.014, 1.046, 18.467], [0.154, 9.786, 18.051], [5.009, 8.13, 22.298], [5.011, 1.129, 22.3], [0.223, 2.858, 18.166], [1.134, 8.128, 23.797], [8.817, 4.624, 23.838], [8.115, 6.336, 18.164], [10.264, 8.127, 22.322], [7.833, 8.096, 19.944], [0.025, 1.053, 20.101], [9.271, 8.052, 16.356], [1.135, 1.128, 23.797], [8.821, 1.123, 23.838], [0.183, 6.346, 18.215], [9.148, 6.376, 22.028], [3.577, 4.628, 23.835], [9.271, 0.79, 16.149], [4.264, 9.562, 13.76], [7.122, 5.925, 16.065], [1.598, 10.187, 15.389], [5.454, 6.369, 18.155], [2.999, 8.829, 15.218], [2.575, 4.664, 19.941], [1.366, 5.472, 16.225], [1.843, 7.302, 14.811], [6.395, 10.128, 16.039], [0.685, 6.95, 12.759], [9.894, 8.991, 13.68], [8.204, 2.786, 18.12], [8.907, 2.863, 14.959], [6.711, 2.072, 11.182], [3.037, 2.861, 18.304], [5.632, 3.191, 18.081], [5.295, 8.093, 20.151], [10.242, 9.612, 15.692]]}, "structure_after_r2SCAN": {"cell_angstrom": [10.5, 10.5, 29.0], "elements": "Si Si Si O O Si O Si O O O O O Si O Si O Si O O O Si O O Si O O O O O Si Si Si O Si Si O Si O O O O Si O Si O O O O O Si Si O O O Si Si O O O Si O O Si O O O O O O O O Hf O O O Hf O O O O O O O O O O O Hf Hf O O O O Hf O Hf Hf Hf Hf Hf O O O O Hf O Hf O Hf Hf O O O O Hf O O Hf O Hf Hf Hf O O Hf Hf O Hf Hf O O O O Hf O O O O O O O O O O Sr O O Sn O Sr O Sr Sr O O Sr Sr O O O Sn", "tags": "100000100111101010100010000011111100110000011010001111111110111101101000122212212212222111111221112121211212122211211122211221112212212111221221111111111111111111", "positions_angstrom": [[4.134, 6.174, 11.772], [4.351, 6.326, 8.743], [2.448, 8.462, 7.895], [2.838, 4.144, 6.054], [7.627, 9.33, 5.197], [5.653, 1.527, 7.644], [5.155, 0.748, 8.962], [7.677, 0.293, 5.891], [6.146, 0.677, 6.324], [3.273, 4.922, 12.367], [8.037, 7.391, 12.419], [3.779, 6.303, 10.216], [3.458, 7.544, 12.37], [7.079, 5.138, 5.997], [8.347, 9.93, 11.462], [1.261, 4.443, 6.304], [2.17, 3.984, 10.23], [0.442, 7.311, 6.245], [4.44, 9.574, 10.872], [1.574, 8.473, 6.511], [0.241, 3.421, 5.503], [9.214, 2.897, 5.82], [7.931, 4.798, 11.82], [8.537, 1.519, 5.16], [8.112, 7.9, 5.827], [5.745, 7.101, 8.585], [7.882, 7.853, 7.448], [10.353, 6.924, 7.696], [10.024, 3.829, 10.334], [10.366, 4.856, 12.835], [0.162, 7.52, 9.178], [9.528, 10.227, 10.431], [7.358, 6.252, 11.492], [0.488, 6.158, 10.024], [7.291, 6.694, 8.437], [4.309, 4.074, 6.733], [8.88, 2.566, 12.483], [8.344, 9.0, 12.814], [3.362, 9.729, 8.242], [4.557, 2.524, 7.045], [8.149, 4.062, 5.435], [8.451, 0.153, 7.309], [8.473, 1.536, 8.177], [9.713, 8.698, 9.78], [3.906, 10.464, 9.583], [7.405, 5.312, 7.589], [1.539, 8.356, 9.211], [3.285, 7.091, 7.809], [7.002, 2.208, 8.247], [9.685, 7.836, 5.392], [3.724, 9.182, 12.316], [9.399, 3.965, 11.91], [7.822, 6.574, 9.943], [4.533, 2.839, 11.403], [4.376, 3.454, 15.911], [5.419, 2.212, 15.979], [1.816, 0.792, 11.464], [9.023, 0.974, 9.551], [0.304, 0.389, 11.146], [4.376, 4.826, 8.167], [3.079, 3.434, 11.514], [5.758, 6.203, 11.868], [2.053, 2.249, 12.167], [0.789, 4.534, 9.583], [0.984, 4.418, 7.924], [2.676, 0.87, 10.081], [2.277, 9.919, 12.223], [9.368, 2.627, 7.417], [7.2, 9.77, 13.638], [7.318, 6.586, 5.262], [1.026, 5.926, 5.667], [5.529, 4.662, 5.807], [1.612, 9.054, 19.26], [4.116, 5.584, 21.616], [6.603, 0.337, 23.375], [4.116, 9.083, 21.618], [6.983, 2.122, 19.299], [6.645, 5.584, 21.419], [1.398, 5.58, 21.44], [8.077, 3.818, 19.533], [6.602, 3.835, 23.373], [3.803, 0.33, 23.436], [6.64, 2.281, 14.915], [9.043, 7.332, 23.439], [1.357, 3.83, 23.396], [6.603, 7.34, 23.369], [9.372, 2.077, 21.624], [8.015, 0.345, 19.538], [6.942, 9.033, 19.391], [4.326, 7.284, 17.946], [3.024, 9.155, 17.517], [0.3, 3.827, 19.753], [5.536, 9.092, 17.965], [6.645, 9.091, 21.415], [2.654, 5.581, 23.019], [8.274, 9.023, 17.863], [1.699, 5.609, 19.329], [9.575, 3.773, 18.036], [10.49, 0.328, 21.919], [9.48, 0.328, 18.067], [7.896, 9.082, 23.003], [2.814, 7.376, 19.385], [1.399, 9.082, 21.438], [4.836, 0.669, 16.114], [5.51, 3.836, 19.712], [2.654, 2.079, 23.019], [9.698, 4.016, 15.987], [10.487, 3.828, 21.921], [3.039, 5.582, 17.581], [7.895, 5.581, 23.006], [2.654, 9.081, 23.02], [9.372, 9.08, 21.622], [0.265, 7.366, 19.761], [2.737, 0.231, 19.557], [6.647, 2.08, 21.416], [1.716, 2.099, 19.323], [4.56, 7.685, 15.897], [5.483, 0.49, 19.705], [7.895, 2.078, 23.005], [3.803, 7.331, 23.435], [5.234, 3.833, 21.9], [4.259, 3.92, 17.998], [6.895, 5.547, 19.319], [1.4, 2.075, 21.437], [4.118, 2.082, 21.62], [9.456, 7.272, 18.111], [4.195, 0.286, 18.137], [0.325, 8.948, 17.648], [5.233, 7.335, 21.897], [5.235, 0.333, 21.899], [0.401, 2.051, 17.811], [1.359, 7.332, 23.396], [9.041, 3.828, 23.437], [8.296, 5.552, 17.763], [10.488, 7.331, 21.921], [8.038, 7.265, 19.609], [0.232, 0.223, 19.72], [9.338, 7.337, 15.939], [1.359, 0.333, 23.396], [9.045, 0.328, 23.438], [0.359, 5.608, 17.836], [9.373, 5.58, 21.627], [3.802, 3.832, 23.434], [9.301, -0.036, 15.975], [4.312, 9.571, 13.74], [7.896, 5.462, 15.456], [1.572, 10.195, 15.192], [5.614, 5.617, 17.715], [3.116, 8.954, 15.359], [2.799, 3.912, 19.5], [1.397, 5.178, 15.678], [1.643, 7.522, 14.886], [6.734, 9.528, 15.907], [0.81, 7.038, 12.583], [9.854, 8.873, 13.437], [8.402, 2.042, 17.71], [9.321, 2.011, 14.842], [6.471, 1.814, 12.512], [3.244, 2.076, 17.945], [5.856, 2.419, 17.594], [5.505, 7.272, 19.735], [10.516, 8.943, 15.452]]}, "run_times": ["melt and quench of 2 cells with the learned potential PET-MAD, 64 runs (162 atoms): 2,131 to 4,715 s each on 4 vCPUs (AMD EPYC, Intel Xeon).", "r²SCAN relaxation, 127 runs (162 atoms): 116 to 2,075 s each on 16 vCPUs (AMD EPYC, Intel Xeon).", "HSE06 single point, 3 runs (162 atoms): 518 to 958 s each on 16 vCPUs (AMD EPYC)."]}